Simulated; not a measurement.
{"formula": "SrCa3Ge2", "space_group": "Pmc2_1", "property": "point defect", "of": {"defect": "Li on Sr's site"}, "method": {"name": "r²SCAN supercell at one k-point, searched from several starting structures in PBEsol, corrected for its size, and set against HSE06's band edges", "program": "VASP 6.6.1, with our DFT code for the band edges and the permittivity, and pydefect 0.10.1 for the correction", "known_error": "Twenty-four acceptors' levels were 0.26 eV from measured ones on average, and mostly too deep; formation energies were 0.5 eV off for Schottky and Frenkel pairs, nearly all in halides, and a like calculation of neutral oxygen vacancies was 0.8 eV off."}, "notes": ["Charges from +1 to −1 were calculated, in a supercell of 48 atoms whose images lie 12.0 Å apart. There, at one mean-value k-point, away from Γ, VASP relaxed eight defect structures with PBEsol, and then, with r²SCAN, the best at each charge that the defect held. A relaxation stops, often at its first step in the second functional, once it is predicted to gain under 4 meV more in the first or 8 meV in the second, and that gain is counted. One that runs out of steps may have up to 50 meV left. The size correction (after Kumagai and Oba) uses a static permittivity of 23 to 26 by axis.", "Only the nearest neighbours are listed, so longer bonds may be left out."], "values": {"host_band_gap_eV": 0.82, "stable_charges": [0, -1], "transition_levels": [{"charges": "0/-1", "above_valence_band_eV": 0.01, "below_conduction_band_eV": 0.81, "kind": "shallow acceptor"}], "formation_energy_with_fermi_level_at_valence_band_top_eV": {"0": 0.95, "-1": 0.96}, "formation_energy_with_fermi_level_in_mid_gap_eV": 0.55, "growth_for_these_energies": {"favours_the_defect": "most", "chemical_potentials_from_elements_at_0_K_eV": {"Li": -0.27, "Sr": -0.66}, "in_equilibrium_with": ["the phases into which the crystal would decompose, in its place", "solid SrCaGe from the Materials Project", "solid LiCa₃Ge₃ from our own calculations", "solid Li₂CaGe from OQMD"]}}, "structure": {"cell": {"a": 4.894, "b": 9.051, "c": 7.909}, "sites": [["Sr", "2a", 0, 0.071, 0], ["Ca", "2a", 0, 0.33, 0.3693], ["Ca", "2b", 0.5, 0.1798, 0.6684], ["Ca", "2b", 0.5, 0.4262, 0.0429], ["Ge", "2a", 0, 0.3563, 0.7557], ["Ge", "2b", 0.5, 0.1489, 0.2795]], "relaxed_in": "r²SCAN", "starting_structure": "a calculated one from the Alexandria database"}, "ground_state": {"method": "r²SCAN", "program": "our DFT code", "energy_above_hull_meV_per_atom": 6, "magnetic_order": "none"}, "notes_on_the_results": {"notes": ["Aligned by the mean electrostatic potential, HSE06's valence-band top lies 0.09 eV below r²SCAN's, and its conduction-band bottom 0.04 eV above r²SCAN's, whose gap is 0.69 eV with the supercell's settings. Unless it is said below, a deep level stays put while those edges move, so its depth changes by that edge's shift.", "The level (0/−1) is shallow: no deeper state of its hole was found by a search that began in PBEsol, and a hydrogen-like model with a calculated band mass of 0.46 free-electron masses binds it by roughly 0.01 eV.", "At a charge of −1, it has 3 Ge at 2.87 to 3.29 Å and 5 Ca at 3.36 to 3.65 Å, where Sr had 5 Ge at 3.23 to 3.60 Å and 6 Ca at 3.59 to 3.77 Å (of which 1 Ca is now 4.16 Å away and 2 Ge are now 4.02 to 4.06 Å away), and lies 0.5 Å off the site.", "These energies put the crystal 6 meV per atom above its competing phases of other formulas, which is within the functional's error, so it is taken as level with them, which narrows the chemical potentials' range or fixes them.", "The remaining notes are on the crystal's structure and ground state.", "At its size, the gap in r²SCAN is typically 20 to 40% too narrow, by our tests, and can be under half the real one."]}, "run_times": {"this_property": ["Our DFT code, r²SCAN single point (12 atoms, 45 k-points): 31 s on 4 vCPUs (Intel Xeon).", "Our DFT code, HSE06 single point with band energies (12 atoms, 54 k-points, bands at 2 k-points): 3.1 min on 16 vCPUs (AMD EPYC).", "Our DFT code, r²SCAN single point with band energies (12 atoms, 72 k-points, bands at 4 k-points): 28 s on 4 vCPUs (Intel Xeon).", "Our DFT code, r²SCAN DFPT Γ-point phonons, permittivity and Born charges with their ground state (12 atoms, 108 k-points, further k-points of its own for the field's response): 2.1 min on 16 vCPUs (AMD EPYC).", "pydefect, finite-size charge corrections, 7 runs: 2 to 3 s each on 4 vCPUs (AMD EPYC), summing to 18 s.", "Its runs, timed or not, include those on the perfect crystal, and any on an element, but not those behind its hull of competing phases."]}}